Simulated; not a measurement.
{"formula": "BaMg5Sb4", "space_group": "P-3m1", "property": "Bader charges", "method": {"name": "r²SCAN+rVV10, with Bader's analysis of the density", "program": "our DFT code", "known_error": "In our tests on over 100 crystals, our DFT code's and VASP's mean charges of an element differed by 0.01 e in the median, and by about 0.3 e at most, in perchlorates, where our DFT code's match a calculation with all the electrons."}, "notes": ["Sites are numbered by element in the order of the structure's list, and are given only where an element's atoms differ by 0.05 e or more.", "A Bader charge is not an oxidation state: in a salt it's usually smaller, and in an alloy it also counts how the atoms share the space.", "Our own script averages the atoms' charges, and gives any maximum of the density on a bond between two like atoms of a non-metal or metalloid to those atoms.", "The values leave out spin–orbit coupling.", "The remaining notes are on the crystal's structure and ground state.", "Without spin–orbit coupling, a narrow gap in r²SCAN+rVV10 of a compound of Sb, Te, Hg or Tl can be too wide as well as too narrow.", "With spin–orbit coupling a gap in r²SCAN+rVV10 is usually too narrow, so it needn't be nearer the real one than the gap without."], "values": {"mean_charges_e": {"Ba": 1.31, "Mg": 1.56, "Sb": -2.28}, "charges_of_unlike_sites_e": {"Mg1": 1.6, "Mg2": 1.55, "Mg3": 1.56, "Sb1": -2.35, "Sb2": -2.22}, "mean_basin_volumes_Å3": {"Ba": 29.1, "Mg": 7.7, "Sb": 55.5}}, "structure": {"cell": {"a": 4.663, "c": 15.392}, "sites": [["Ba", "1a", 0, 0, 0], ["Mg", "1b", 0, 0, 0.5], ["Mg", "2d", "1/3", "2/3", 0.2043], ["Mg", "2d", "1/3", "2/3", 0.6674], ["Sb", "2d", "1/3", "2/3", 0.3939], ["Sb", "2d", "1/3", "2/3", 0.8554]], "relaxed_in": "r²SCAN+rVV10", "starting_structure": "a calculated one, made by putting other elements into a structure from the Materials Project or the Crystallography Open Database and relaxing it with the learned potential PET-OMat"}, "ground_state": {"method": "r²SCAN+rVV10", "program": "our DFT code", "energy_above_hull_meV_per_atom": 12, "magnetic_order": "none"}, "run_times": {"this_property": ["Our DFT code, r²SCAN+rVV10 single point with Bader charges (10 atoms, 192 k-points): 21 s on 4 vCPUs (AMD EPYC)."]}}